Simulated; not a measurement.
{"title": "Selective deposition: RuO₄ [ruthenium tetroxide] on a layer of the inhibitor nPrCOOH [butanoic acid] on methylated amorphous SiO₂ (a model of SiOCH), with 2.8 Si–CH₃ and 1.4 OH per nm²", "layer": {"each_molecule_binds_by": "nPrCOOH + OH* → C₄H₇O₂* + H₂O", "molecules_in_the_full_cell": 1, "molecules_per_nm2": 0.7, "note": "The layer is taken as given here, whether or not it would form and last at a process's temperature."}, "notation": "A star marks what is bound to the surface, and an inhibitor's group is written as its formula in square brackets.", "series": [{"series": "Selective deposition: RuO₄ [ruthenium tetroxide] on a layer of nPrCOOH [butanoic acid] on each surface", "what_changes": "the surface"}, {"series": "Selective deposition: each precursor on a layer of nPrCOOH [butanoic acid] on methylated amorphous SiO₂ (a model of SiOCH), with 2.8 Si–CH₃ and 1.4 OH per nm²", "what_changes": "the precursor"}, {"series": "Selective deposition: RuO₄ [ruthenium tetroxide] on a layer of each inhibitor on methylated amorphous SiO₂ (a model of SiOCH), with 2.8 Si–CH₃ and 1.4 OH per nm²", "what_changes": "the inhibitor"}], "method": {"slab": "The slab was cut from a glass that the learned potential PET-MAD-S 1.6 quenched from the melt, and that r²SCAN+rVV10 relaxed to zero stress. Its lower part is held, and the cut bonds there are capped with H or OH. That potential chose which silanols to condense, and CH₃ then took the place of four of the six OH that were left. One OH lies in the open, and the other is sheltered, on a Si that also bears a CH₃. r²SCAN+rVV10 relaxed that, and found none of a learned potential's annealed forms lower. Learned potentials proposed the layer's packing. For this record DFT relaxed all but the 34 held atoms of the slab's 120 (Si₂₉C₈H₂₆O₅₇), in a periodic cell of 12.05 by 12.04 Å at 91° (1.45 nm²) that is 27.5 Å high.", "dft": "Plane-wave PAW DFT, with a cutoff of 540 eV (around which the plane waves fade out), the Γ point alone, Gaussian smearing of 0.01 eV and a dipole correction. Each gas is one molecule in a box, at the same cutoff. Structures were converged on r²SCAN+rVV10's own forces, to 0.05 eV/Å, or at worst 0.1, unless a doubt says otherwise, by our optimiser, in which a learned potential only chooses the next point. Each energy is then a single point with a search for lower electronic states, magnetic ones included. The values in HSE06-D3(BJ), optB88-vdW, rev-vdW-DF2 and ωB97M-V are such single points on r²SCAN+rVV10's structures, and not those methods' own minima or saddles.", "search": "The structures were proposed by the potential PET-MAD (PET-MAD-S 1.6, learned from r²SCAN without spin), with D3(BJ) added. For binding, the whole precursor was dropped on the layer from up to 32 starts, and the lowest were briefly annealed with the layer. A reaction's own start counts as bound too, unless the potential's way in to it has a hump that would hinder it. A lower start behind such a hump is noted, or listed as a reaction if it binds by over 1.8 eV. Each search's energies count from the lowest, in DFT, of a few forms of the layer alone, among them any lower one that it had itself made. These reactions were searched, unless a note says otherwise: the sort that is fastest on the clean face and up to two others, at the roomiest places that the layer leaves, and the likeliest of a few sorts of attack on the inhibitor. For each, the precursor was lowered into the layer from up to 32 starts, held with its bonds half made, and annealed. The lowest structures were climbed to saddles, or scanned along those bonds. Where the top was low, the precursor was also drawn back out by stages, to look for a higher point on its way in. DFT then converged the best path's top and its products, but didn't follow the path between them. A saddle has a negative curvature in DFT along the reacting bonds, and may have soft unstable motions besides. Where none was reached, the top is a structure that springs held, without the springs' energy, which can lie above or below the true saddle. Where the way in has a top too, the values are for the one whose free energy at 500 K is estimated to be higher, and each rate takes whichever is higher by its own method and temperature. A second learned potential also annealed some of the best structures, and its structure is used where DFT found that clearly lower. A lower pose or path, or another reaction altogether, may exist.", "states": "All of these are r²SCAN+rVV10's, unless a key names another method. An atom's number is its place in the cell, and a bonded neighbour is any atom within about 1.3 times the sum of the covalent radii, which at a saddle can be a mere contact. Energies count from the surface before the step, with any arriving gas far away. Atoms' moments are Hirshfeld's. A slab's gap and edges are those of the whole thin slab at its k-points, surface states and underside included, so they aren't the material's own. The dipole is the whole cell's, and is positive where its positive end is on top. The room above a site is the mean distance to the inhibitors' nearest heavy atom from points 1.5, 3 and 4.5 Å above it, each counted up to 6 Å. Positions are those of the precursor and the atoms that hold it, with the vacuum along +z.", "rates": "Rates are by transition-state theory, from each named method's energies on r²SCAN+rVV10's structures, with a value for each temperature. The spread is the range of the methods' logarithms. rev-vdW-DF2 and optB88-vdW are close kin, so their agreement shows little. Gases are ideal, with their translation, rigid rotation, symmetry number and spin. Calculated vibrations are r²SCAN+rVV10's harmonic ones, of the whole molecule and of the surface's light atoms that it engages. A small imaginary one counts as real, and any under 50 cm⁻¹ is raised to that. Vibrations from the clean face are r²SCAN+rVV10's harmonic ones for the same sort of state without the inhibitor, so they leave out any entropy that crowding takes. Estimated vibrations come from a rule of ours, which turns a gas's rigid motions into soft vibrations and is fitted to calculated ones, so their prefactors are only typical ones. On 919 calculated states, most of them outside that fit, it misses the free energy's thermal part by 12% on average (about 13-fold in a rate at 280 °C), and by far more with bulky ligands, so it's shifted to match a like calculated state where there is one. Every site is taken to cover 0.2 nm², to match the calculated one, to ignore its neighbours and to trap each molecule that strikes it while it's empty. Desorption follows from that by detailed balance. “At once” marks a constant over kT/h, about 10¹³ s⁻¹, where this theory fails and no spread is given. A reaction's rate is how fast an unreacted site is converted for good, if that were its only reaction. A product can fall back until its by-product leaves, or until a further step uses it up, which is assumed to take a second. Only the time that a site spends unreacted is counted, so a rate can exceed that step's. The rate includes the wait for a molecule, so it can't exceed the collisions, and methods that all reach that limit may still differ on the barrier. Tunnelling, other conformers and a weakly bound molecule's free gliding are left out, so the spread isn't the whole error. These are single steps on an ideal face, and not rates of growth."}, "known_errors": ["This method's transition states missed our check against measurements: r²SCAN+rVV10 put 18 of 19, mostly of small molecules on silicon and metals, lower against the gas than experiments do, and was off by 0.38 eV on average (76% of their mean size, or 3.7 decades in a rate at 250 °C), and rev-vdW-DF2 by 0.30 eV (59%). A second check judged r²SCAN+rVV10's mean errors by pass marks that we fixed beforehand. Its measurements are mostly of small molecules, and its desorptions mostly of weakly bound ones, near 200 K. The 55 free-energy barriers to desorption from metals were 22% off, mostly too high, which passes, but is no better than guessing one value for all (rev-vdW-DF2 was 30% off, mostly too low, and misses). Without Au and Ag r²SCAN+rVV10's error is 32%, which would miss. The 31 on bare oxides and graphite were 18% off, which passes (rev-vdW-DF2 was 29% off, and misses). The 20 prefactors of desorption were 1.5 decades off, mostly too high, which only just passes, but is no better than guessing one value for all. The 16 free-energy barriers to a first reaction on metals were 26% off, mostly too low, which misses (rev-vdW-DF2 was 26% off, mostly too low, and misses). The 14 free-energy barriers to a layer's decomposition on metals were 51% off, mostly too high, which misses, and is no better than guessing one value for all (rev-vdW-DF2 was 50% off, and misses). The worst was four times too high, in a perfect layer that left its fragments no free site, and 3 more layers gave no value. The 10 chances that a precursor reacts at a collision were 4.2 decades off, too high in 8, which misses, and is no better than guessing one value for all (rev-vdW-DF2 was 4.0 decades off, too high in 8, and misses). About half of those references are our estimates from the dose that saturates a face, whereas the calculation is for its best site. The 12 chances that H₂ or CH₄ reacts at a collision with a metal were 1.6 decades off, too high in 12, which passes (rev-vdW-DF2 was 1.0 decades off, too high in 10, and passes). The 43 full layers' densities were 27% off, which misses. On metals the outcome was right for 42 of 43 molecules that react on heating, and 18 of 27 that leave whole, which misses. Another 5 of its slowest cases hadn't ended. No rate was checked for a precursor of Mo, Ru or Hf, on a native oxide, or for any precursor on a layer.", "The layer is one packing in a small periodic cell, on an ideal slab, and a missing molecule repeats in every cell. A real layer has a range of gaps, and boundaries and dirt, and can spread aside to make room. A co-reactant can also change it, as by hydrolysing a silane's remaining ligands. So these numbers don't say whether a real film grows. No barrier in a layer has been checked against a measurement.", "Forty cases on layers were searched again, from another seed and with twice the effort. In r²SCAN+rVV10, 76 bound states moved by 0.06 eV on average (5% of the binding), and three were lower by 0.2 to 0.9 eV. 126 reactions' tops moved by 0.15 eV (13% of their mean distance from the gas's level): 12 were lower by 0.2 to 1.3 eV, and 14 higher by 0.2 to 1.0. So the fastest rate at 250 °C moved over a hundredfold on 17 of 75 faces. Both searches share their potentials and their rules for sites, and can miss the same path.", "Outside the rates, energies are electronic ones, extrapolated to no smearing, with no zero-point, thermal or entropy terms and no spin–orbit coupling. They hold for this slab and coverage, and the slab's size wasn't varied for this case.", "These are calculated steps on ideal slabs, and no forecast of whether or where a film grows, even where the methods agree. A rule that we built on such steps called 22 of 50 published cases of selective deposition rightly (44%), where always saying “no selectivity” gets 25.", "The SiOCH slab may not be in its lowest form. "], "doubts": ["This is one patch of 1.5 nm² of one glass, whose sites differ from each other and from other patches'. It has strained small rings, and hollows about 5 Å deep. Its methyls are all on top, where a real low-k film also has them inside, and often pores."], "on_the_full_layer": {"the_layer_alone": {"room_above_the_roomiest_site_Å": 6.0, "gap_eV": {"r²SCAN+rVV10": 5.77, "HSE06-D3(BJ)": 6.85}, "band_edges_from_the_vacuum_eV": {"r²SCAN+rVV10": {"highest_filled": -6.84, "lowest_empty": -1.07}, "HSE06-D3(BJ)": {"highest_filled": -7.72, "lowest_empty": -0.87}}, "dipole_e_Å": 0.14}, "binding": {"value": {"quantity": "adsorption energy of the whole precursor, which is negative where it binds", "eV": {"r²SCAN+rVV10": -0.46, "HSE06-D3(BJ)": -0.47, "optB88-vdW": -0.45, "rev-vdW-DF2": -0.27, "ωB97M-V": -0.43}, "agreement": "The slab's 5 methods with dispersion agree on the sign, and span 0.20 eV, or 43% of r²SCAN+rVV10's value."}, "held_by": "no bond or hydrogen bond, going by distances", "shortest_distances_Å": {"its O to the face's Si": 3.13}, "height_of_its_Ru_above_the_undisturbed_layer's_highest_heavy_atom_Å": -0.8, "bader_charge_of_the_bound_molecule_e": -0.05}, "reactions": [{"sort": "addition of the face's C–H to two of its oxo ligands", "equation": "C–H* + RuO₄ → C–(RuO₄·H)*", "outcome": "DFT converged a saddle, which in the learned potential leads from the whole precursor to the products. On the way in between the inhibitors, the potential found no hump that lay above both its own top of the reaction and a level 1.1 eV under the gas.", "values": [{"quantity": "energy of the saddle, from the layer and the gas apart", "eV": {"r²SCAN+rVV10": 0.81, "HSE06-D3(BJ)": 0.68, "optB88-vdW": 0.76, "rev-vdW-DF2": 0.9, "ωB97M-V": 0.85}, "agreement": "The slab's 5 methods with dispersion agree on the sign, and span 0.22 eV, or 27% of r²SCAN+rVV10's value."}, {"quantity": "barrier, from the bound precursor to the saddle", "eV": {"r²SCAN+rVV10": 1.28, "HSE06-D3(BJ)": 1.16, "optB88-vdW": 1.21, "rev-vdW-DF2": 1.16, "ωB97M-V": 1.28}, "agreement": "The slab's 5 methods with dispersion span 0.12 eV, or 9% of r²SCAN+rVV10's value."}, {"quantity": "that top less the same reaction's on the clean face, each from its own reactants apart, in its own cell and at its own best site, which needn't be the same one", "eV": {"r²SCAN+rVV10": 0.03, "HSE06-D3(BJ)": 0.09, "optB88-vdW": 0.07, "rev-vdW-DF2": 0.07, "ωB97M-V": 0.06}, "agreement": "The slab's 5 methods with dispersion agree on the sign, and span 0.06 eV."}, {"quantity": "reaction energy with all the products on the surface, from the layer and the gas apart", "eV": {"r²SCAN+rVV10": -0.92, "HSE06-D3(BJ)": -1.7, "optB88-vdW": -0.76, "rev-vdW-DF2": -0.61, "ωB97M-V": -2.12}, "agreement": "The slab's 5 methods with dispersion agree on the sign, and span 1.51 eV, or 164% of r²SCAN+rVV10's value."}], "notes": ["In ωB97M-V the atoms' moments differ much from r²SCAN+rVV10's in the reaction's top."], "states": [{"state": "the reaction's top", "energy_eV": 0.81, "lengths_Å": {"H93–O124": 1.13, "O122–C90": 2.29, "C90–H93": 1.47}, "height_of_its_Ru_above_the_undisturbed_layer's_highest_heavy_atom_Å": -1.1, "bonded_neighbours_Å": {"C90": "H92 1.08, H91 1.09, Si79 1.86", "H93": "O124 1.13", "O122": "Ru121 1.73", "O124": "H93 1.13, Ru121 1.78"}, "bader_charges_e": {"C90": -0.84, "H93": 0.44, "O122": -0.64, "O124": -0.8}, "gap_eV": {"r²SCAN+rVV10": 1.86, "HSE06-D3(BJ)": 2.9}, "dipole_e_Å": 0.05}, {"state": "the products on the surface", "energy_eV": -0.92, "lengths_Å": {"H93–O124": 0.97, "O122–C90": 1.44, "C90–H93": 2.53}, "height_of_its_Ru_above_the_undisturbed_layer's_highest_heavy_atom_Å": 0.0, "bonded_neighbours_Å": {"C90": "H92 1.09, H91 1.10, O122 1.44, Si79 1.88", "H93": "O124 0.97", "O122": "C90 1.44, Ru121 1.88", "O124": "H93 0.97, Ru121 1.87"}, "bader_charges_e": {"C90": -0.25, "H93": 0.59, "O122": -0.94, "O124": -0.97}, "gap_eV": {"r²SCAN+rVV10": 1.42, "HSE06-D3(BJ)": 2.83}, "dipole_e_Å": -0.26}]}, {"sort": "an attack at a C–H bond of the inhibitor's, whose carbon is bonded to C", "equation": "[C₄H₆O₂]H* + RuO₄ → [C₄H₆O₂]ORuO₂(OH)*", "outcome": "DFT converged a saddle, which in the learned potential leads from the whole precursor to the products. On the way in between the inhibitors, the potential found no hump that lay above both its own top of the reaction and a level 1.1 eV under the gas.", "values": [{"quantity": "energy of the saddle, from the layer and the gas apart", "eV": {"r²SCAN+rVV10": 0.56, "HSE06-D3(BJ)": 0.55, "optB88-vdW": 0.56, "rev-vdW-DF2": 0.66, "ωB97M-V": 0.68}, "agreement": "The slab's 5 methods with dispersion agree on the sign, and span 0.13 eV, or 23% of r²SCAN+rVV10's value."}, {"quantity": "barrier, from the bound precursor to the saddle", "eV": {"r²SCAN+rVV10": 1.02, "HSE06-D3(BJ)": 1.02, "optB88-vdW": 1.01, "rev-vdW-DF2": 0.93, "ωB97M-V": 1.11}, "agreement": "The slab's 5 methods with dispersion span 0.18 eV, or 18% of r²SCAN+rVV10's value."}, {"quantity": "reaction energy with all the products on the surface, from the layer and the gas apart", "eV": {"r²SCAN+rVV10": -1.04, "HSE06-D3(BJ)": -1.8, "optB88-vdW": -0.85, "rev-vdW-DF2": -0.74, "ωB97M-V": -2.25}, "agreement": "The slab's 5 methods with dispersion agree on the sign, and span 1.51 eV, or 145% of r²SCAN+rVV10's value."}], "notes": ["In HSE06-D3(BJ) the atoms' moments differ much from r²SCAN+rVV10's in the reaction's top.", "In ωB97M-V the atoms' moments differ much from r²SCAN+rVV10's in the reaction's top."], "states": [{"state": "the reaction's top", "energy_eV": 0.56, "lengths_Å": {"H119–O122": 1.12, "C110–O123": 2.47, "C110–H119": 1.48}, "height_of_its_Ru_above_the_undisturbed_layer's_highest_heavy_atom_Å": 0.4, "bonded_neighbours_Å": {"C110": "H120 1.10, C111 1.47, C109 1.49", "H119": "O122 1.12", "O122": "H119 1.12, Ru121 1.78", "O123": "Ru121 1.72"}, "bader_charges_e": {"C110": -0.09, "H119": 0.44, "O122": -0.8, "O123": -0.65}, "gap_eV": {"r²SCAN+rVV10": 1.57, "HSE06-D3(BJ)": 2.66}, "dipole_e_Å": 0.09}, {"state": "the products on the surface", "energy_eV": -1.04, "lengths_Å": {"H119–O122": 0.97, "C110–O123": 1.44, "C110–H119": 2.54}, "height_of_its_Ru_above_the_undisturbed_layer's_highest_heavy_atom_Å": 0.9, "bonded_neighbours_Å": {"C110": "H120 1.10, O123 1.44, C109 1.52, C111 1.52", "H119": "O122 0.97", "O122": "H119 0.97, Ru121 1.88", "O123": "C110 1.44, Ru121 1.89"}, "bader_charges_e": {"C110": 0.5, "H119": 0.59, "O122": -0.98, "O123": -0.93}, "gap_eV": {"r²SCAN+rVV10": 1.51, "HSE06-D3(BJ)": 2.96}, "dipole_e_Å": -0.2}], "positions_Å": {"the reaction's top": "C109 14.36 0.43 17.56; C110 12.90 0.68 17.37; C111 12.40 0.78 15.99; H119 12.08 -0.26 18.17; H120 12.43 1.40 18.05; Ru121 11.47 -2.45 17.70; O122 11.48 -1.01 18.75; O123 12.43 -1.61 16.54; O124 12.33 -3.70 18.42; O125 9.93 -2.75 17.11"}}], "not_searched": ["The clean face's reaction O–H* + RuO₄ → O–RuO₃(OH)* wasn't searched here."], "rates": {"celsius": [150, 250, 350], "gas_pressure_Pa": 10, "log10_collisions_with_a_site_per_second": [4.3, 4.3, 4.2], "the_whole_molecule": {"vibrations": "estimated", "entropy_of_adsorption_J_per_mol_K_at_250_C_and_1_bar": -141, "desorption": {"log10_prefactor_per_second_at_250_C": 15.4, "arrhenius_activation_energy_eV_at_250_C": {"r²SCAN+rVV10": 0.35, "optB88-vdW": 0.34, "HSE06-D3(BJ)": 0.36, "ωB97M-V": 0.31}, "log10_rate_constant_per_second": {"r²SCAN+rVV10": [11.2, 12.0, 12.6], "rev-vdW-DF2": ["at once", "at once", "at once"], "optB88-vdW": [11.3, 12.1, 12.6], "HSE06-D3(BJ)": [11.1, 12.0, 12.5], "ωB97M-V": [11.6, 12.4, 12.8]}}, "log10_share_of_sites_taken_if_it_did_not_react": {"r²SCAN+rVV10": [-6.9, -7.8, -8.3], "rev-vdW-DF2": [-9.2, -9.6, -9.9], "optB88-vdW": [-7.0, -7.9, -8.4], "HSE06-D3(BJ)": [-6.8, -7.7, -8.3], "ωB97M-V": [-7.3, -8.1, -8.6], "spread": [2.4, 1.9, 1.6]}}, "reactions": [{"equation": "C–H* + RuO₄ → C–(RuO₄·H)*", "vibrations": "calculated and from the clean face and estimated", "over_its_transition_state_from_the_bound_molecule": {"log10_prefactor_per_second_at_250_C": 11.6, "log10_rate_constant_per_second": {"r²SCAN+rVV10": [-2.2, 0.4, 2.2], "rev-vdW-DF2": [-0.9, 1.5, 3.1], "optB88-vdW": [-1.4, 1.1, 2.8], "HSE06-D3(BJ)": [-0.8, 1.6, 3.2], "ωB97M-V": [-2.2, 0.4, 2.2], "spread": [1.4, 1.2, 1.0]}}, "log10_rate_per_site_per_second_if_it_were_the_only_reaction": {"r²SCAN+rVV10": [-9.1, -7.3, -6.6], "rev-vdW-DF2": [-10.1, -8.4, -8.9], "optB88-vdW": [-8.4, -7.0, -7.7], "HSE06-D3(BJ)": [-7.6, -6.1, -5.1], "ωB97M-V": [-9.6, -7.7, -6.4], "spread": [2.5, 2.3, 3.8]}}, {"equation": "[C₄H₆O₂]H* + RuO₄ → [C₄H₆O₂]ORuO₂(OH)*, where the inhibitor's group is in square brackets", "note": "By r²SCAN+rVV10 at 350 °C its product mostly falls back, so its rate rests on the assumed further step, and would be higher if that is quicker.", "vibrations": "calculated and estimated", "over_its_transition_state_from_the_bound_molecule": {"log10_prefactor_per_second_at_250_C": 12.2, "arrhenius_activation_energy_eV_at_250_C": {"r²SCAN+rVV10": 0.9, "rev-vdW-DF2": 0.81, "optB88-vdW": 0.89, "HSE06-D3(BJ)": 0.89, "ωB97M-V": 0.98}, "log10_rate_constant_per_second": {"r²SCAN+rVV10": [1.5, 3.5, 4.9], "rev-vdW-DF2": [2.5, 4.4, 5.6], "optB88-vdW": [1.6, 3.6, 5.0], "HSE06-D3(BJ)": [1.5, 3.6, 4.9], "ωB97M-V": [0.5, 2.7, 4.2], "spread": [2.0, 1.7, 1.4]}}, "log10_reverse_rate_constant_per_second": {"r²SCAN+rVV10": [-3.6, -0.3, 2.0], "rev-vdW-DF2": [-1.2, 1.6, 3.5], "optB88-vdW": [-1.3, 1.5, 3.5], "HSE06-D3(BJ)": [-12.5, -7.5, -4.1], "ωB97M-V": [-19.4, -13.1, -8.8], "spread": [18.2, 14.7, 12.3]}, "log10_rate_of_first_reaching_its_product_per_site_per_second": {"r²SCAN+rVV10": [-5.4, -4.3, -3.4], "rev-vdW-DF2": [-6.7, -5.3, -4.3], "optB88-vdW": [-5.4, -4.3, -3.4], "HSE06-D3(BJ)": [-5.3, -4.1, -3.3], "ωB97M-V": [-6.9, -5.4, -4.4], "spread": [1.6, 1.3, 1.1]}, "log10_rate_per_site_per_second_if_it_were_the_only_reaction": {"r²SCAN+rVV10": [-5.4, -4.4, -5.4], "rev-vdW-DF2": [-6.7, -6.9, -7.8], "optB88-vdW": [-5.5, -5.8, -6.9], "HSE06-D3(BJ)": [-5.3, -4.1, -3.3], "ωB97M-V": [-6.9, -5.4, -4.4], "spread": [1.6, 2.8, 4.5]}}]}}, "run_times": ["annealing of the layer with the learned potential PET-MAD and D3(BJ) (120 atoms): 326 s on 16 vCPUs (Intel Xeon).", "search for the precursor's poses on the layer with the learned potential PET-MAD and D3(BJ) (125 atoms): 605 s on 16 vCPUs (Intel Xeon).", "search for the precursor's reaction in the layer with the learned potential PET-MAD and D3(BJ), 2 runs (125 atoms): 1,555 to 1,716 s each on 16 vCPUs (Intel Xeon).", "r²SCAN+rVV10 relaxation of a molecule in the DFT code, with the learned potential PET-MAD choosing the steps (5 atoms): 27 s on 8 vCPUs (AMD EPYC).", "r²SCAN+rVV10 single point of a molecule in the DFT code, with a search for lower electronic states (5 atoms): 35 s on 8 vCPUs (AMD EPYC).", "r²SCAN+rVV10 relaxation, with the learned potential PET-MAD choosing the steps, 8 runs (120 to 125 atoms): 43 to 727 s each on 16 vCPUs (AMD EPYC, Intel Xeon).", "anneals by molecular dynamics, and relaxations with a learned potential, and not DFT, 4 runs (125 atoms): 42 to 105 s each on one shared H100.", "r²SCAN+rVV10 single point, with a search for lower electronic states, 6 runs (120 to 125 atoms): 200 to 418 s each on 16 vCPUs (AMD EPYC, Intel Xeon).", "r²SCAN+rVV10 search for a saddle in the DFT code, with the learned potential PET-MAD choosing the steps, 3 runs (125 atoms): 90 to 105 s each on 16 vCPUs (AMD EPYC).", "rev-vdW-DF2 single point, with a search for lower electronic states (120 atoms): 72 s on 16 vCPUs (Intel Xeon).", "optB88-vdW single point, with a search for lower electronic states (120 atoms): 230 s on 16 vCPUs (Intel Xeon).", "HSE06-D3(BJ) single point, with a search for lower electronic states (120 atoms): 578 s on 16 vCPUs (Intel Xeon).", "ωB97M-V single point, with a search for lower electronic states (120 atoms): 1,535 s on 16 vCPUs (Intel Xeon).", "rev-vdW-DF2 single point of a molecule in the DFT code, with a search for lower electronic states (5 atoms): 14 s on 8 vCPUs (AMD EPYC).", "optB88-vdW single point of a molecule in the DFT code, with a search for lower electronic states (5 atoms): 13 s on 8 vCPUs (AMD EPYC).", "HSE06-D3(BJ) single point of a molecule in the DFT code, with a search for lower electronic states (5 atoms): 16 s on 8 vCPUs (AMD EPYC).", "ωB97M-V single point of a molecule in the DFT code, with a search for lower electronic states (5 atoms): 36 s on 8 vCPUs (AMD EPYC).", "rev-vdW-DF2 single points on 5 structures in the DFT code, with a search for lower electronic states (125 atoms): 940 s on 16 vCPUs (Intel Xeon).", "optB88-vdW single points on 5 structures in the DFT code, with a search for lower electronic states (125 atoms): 459 s on 16 vCPUs (Intel Xeon).", "HSE06-D3(BJ) single points on 5 structures in the DFT code, with a search for lower electronic states (125 atoms): 3,554 s on 16 vCPUs (Intel Xeon).", "ωB97M-V single points on 5 structures in the DFT code, with a search for lower electronic states (125 atoms): 4,927 s on 16 vCPUs (AMD EPYC).", "r²SCAN+rVV10 force constants by finite differences in the DFT code, 4 runs (120 to 125 atoms): 322 to 1,666 s each on 16 vCPUs (AMD EPYC, Intel Xeon).", "r²SCAN+rVV10 force constants by finite differences in the DFT code (5 atoms): 96 s on 8 vCPUs (AMD EPYC)."]}